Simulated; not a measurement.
{"formula": "Ga(NO2)(NO3)4", "space_group": "I-4", "property": "refractive index and optical absorption", "method": {"name": "r²SCAN+rVV10 by independent particles, moved to HSE06's gap, without excitons, local fields, phonons or spin–orbit coupling", "program": "dft", "known_error": "In our tests on three crystals of molecules or rare-gas atoms the refractive index was 6 to 9% too high, partly because their relaxed cells are denser than the measured ones."}, "notes": ["The onsets rest on HSE06's gap, which is too narrow in such crystals, and leave out excitons, which lower a real edge and so take back much of that error, or reverse it. In our two tests, that gap lay 0.3 and 0.4 eV above the measured edge of absorption.", "Coordinates of k are in the reciprocal axes of the conventional cell.", "The remaining notes are on the crystal's structure and ground state.", "A real form can lie above another if it is made at high pressure or temperature. DFT can also misrank two forms, as r²SCAN puts rutile above anatase, and hcp Co above bcc.", "In a crystal of molecules, the gap in r²SCAN+rVV10 was typically 35 to 45% narrower than by G₀W₀ in our tests."], "structure": {"cell": {"a": 9.144, "c": 5.749}, "sites": [["Ga", "2a", 0, 0, 0], ["N", "2c", 0, 0.5, 0.25], ["N", "8g", 0.1613, 0.1591, 0.2965], ["O", "4f", 0, 0.5, 0.0558], ["O", "8g", 0.0357, 0.1682, 0.1781], ["O", "8g", 0.0398, 0.7776, 0.6978], ["O", "8g", 0.2025, 0.271, 0.387]], "relaxed_in": "r²SCAN+rVV10", "starting_structure": "a measured one from the Crystallography Open Database"}, "values": {"refractive_index_at_long_wavelengths": 1.66, "electronic_permittivity": 2.76, "refractive_index_at_589_nm": 1.69, "refractive_index_at_589_nm_by_polarisation": {"across c": 1.7, "along c": 1.66}, "birefringence_at_long_wavelengths": 0.04, "birefringence_at_589_nm": 0.044, "abbe_number": 35, "onset_of_direct_absorption_at_1_per_μm_eV": 3.86, "onset_above_band_gap_eV": 0.02, "onset_of_direct_absorption_at_10_per_μm_eV": 6.29, "direct_absorption_at_589_nm_per_μm": 0, "efficiency_of_an_ideal_solar_cell_0.5_μm_thick_by_direct_absorption_percent": 0.1}, "ground_state": {"method": "r²SCAN+rVV10", "program": "dft", "energy_above_hull_meV_per_atom": 6, "magnetic_order": "none"}, "notes_on_the_results": {"notes": ["Every transition is moved up by 1.56 eV, which makes the least direct gap 3.86 eV, as in HSE06. The band gap in HSE06 is 3.83 eV, and without phonons nothing is absorbed between the two.", "The transition across r²SCAN+rVV10's least direct gap, at the zone-boundary point k = (1, 0, 0), is weak: its Kane energy 2|p|²/m is 0.02 eV, as a mean over polarisations (0.03 across c and 0.00 along c). That is summed over the 2 transitions within about 0.03 eV of the lowest. No transition at that point up to 3.0 eV higher has a mean Kane energy of 1 eV.", "Up to 11 eV, the mean ε₂, smoothed by 0.1 eV, has 5 peaks, of which the lowest in energy and the most prominent are 0.34 at 4.0 eV, 0.47 at 6.3 eV, 7.0 at 7.1 eV and 8.5 at 9.5 eV.", "The remaining notes are on the crystal's structure and ground state.", "Its volume ends 9% smaller than in the measured structure from which it began. The calculation leaves out thermal and zero-point expansion.", "The crystal lies 6 meV per atom above another structure of this formula, a measured one (COD 4321398) in space group C2."]}, "run_times": {"this_property": ["HSE06 single point with band energies (20 atoms, 45 k-points, bands at 4 k-points): 43 s on 16 vCPUs (Intel Xeon).", "r²SCAN+rVV10 single point with independent-particle optics (20 atoms, 81 k-points, 116 bands, k·p interpolation between the k-points): 50 s on 4 vCPUs (Intel Xeon).", "r²SCAN+rVV10 single point with independent-particle optics (20 atoms, 81 k-points, 1 k-point for the optics, 28 empty bands): 59 s on 4 vCPUs (Intel Xeon).", "Together these used 19 vCPU-minutes."]}}